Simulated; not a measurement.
{"formula": "Cu6Sn5", "space_group": "C2/c", "property": "the elastic constants, and the bulk, shear and Young's moduli", "method": {"name": "small strains, starting from the crystal as relaxed in MS2", "program": "VASP 6.6.1", "run_in": "MS2", "as_run": ["VASP strained the relaxed crystal, in MS2."], "in_general": "The cell is strained slightly along each independent direction, its atoms are relaxed, and the elastic constants are read from the stresses, in the ground state's own method and magnetic order. The moduli are Hill's means for a dense polycrystal at 0 K. They say how a perfect crystal gives at first, and nothing of when it yields or breaks. Our DFT code, VASP or ABINIT gives the forces and stresses, and our own scripts fit the constants to them. Outside our DFT code they also relax the atoms, and they correct VASP's stress for its cutoff."}, "notes": ["VASP strained the relaxed crystal, in MS2."], "structure": {"cell": {"a": 10.995, "b": 7.294, "c": 9.801, "beta": 98.32}, "sites": [["Cu", "4a", 0, 0, 0], ["Cu", "4e", 0, 0.1603, 0.25], ["Cu", "8f", 0.1014, 0.4718, 0.2042], ["Cu", "8f", 0.1929, 0.0039, 0.8899], ["Sn", "4e", 0, 0.7995, 0.25], ["Sn", "8f", 0.1082, 0.3372, 0.4712], ["Sn", "8f", 0.2133, 0.1552, 0.1424]], "relaxed_in": "MS2", "starting_structure": "a measured one from the Crystallography Open Database"}, "values": {"bulk_modulus_in_GPa": null, "shear_modulus_in_GPa": null, "Young's_modulus_in_GPa": null}, "notes_on_the_results": {"notes": ["Stiffness: no result. A strained cell's calculation didn't finish."]}, "run_times": {"this_calculation": ["The learned potential PET-OMat, finite-difference Hessian to precondition DFT's relaxation (22 atoms): 13 s on 4 vCPUs (AMD EPYC).", "VASP, MS2 relaxation in a fixed cell for the elastic constants, unfinished (22 atoms, 486 k-points): 5.0 h on 32 vCPUs (AMD EPYC).", "Together these used 160 vCPU-hours."]}}